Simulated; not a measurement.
{"formula": "C26H24N2O6", "space_group": "P-1", "property": "relaxed structure and formation energy", "method": {"name": "r²SCAN+rVV10", "program": "dft", "known_error": "On molecular and organic crystals with hydrogen in our tests, none with a Hubbard U, it put 14 formation energies 0.1 eV per atom below their measured enthalpies, and made volumes 5% too small, on average. Its competing phases and elements may have used any of our builds. Put on one zero, their energies agreed within 0.13 meV per atom in nine of ten, but about one magnetic run in fifty ended in another state."}, "notes": ["The hull is built from a list of measured and predicted phases of these elements, in the same method. Most of those were relaxed by a learned potential and then loosely by DFT, which in a few left the potential's cell as it was.", "The formation energy leaves out zero-point energy, which matters with so much hydrogen.", "The cohesive energy is relative to free atoms, and not to free molecules.", "An organic compound can lie far above the hull and still keep, since its bonds change only over high barriers.", "The groups are judged by their atoms' distances, and leave out bonds to metals.", "A label such as C1 counts that element's sites, in the structure's order.", "The formation energy is relative to graphite, H₂ molecules, O₂ molecules and N₂ molecules.", "Our list of phases has no other structure of this formula, so none was compared."], "caution": "Some of these results are doubtful; see the notes after them.", "structure": {"cell": {"a": 7.774, "b": 8.251, "c": 9.692, "alpha": 94, "beta": 110.21, "gamma": 113.14}, "sites": [["C", "2i", 0.0099, 0.2512, 0.4568], ["C", "2i", 0.0293, 0.3434, 0.9838], ["C", "2i", 0.079, 0.2659, 0.6149], ["C", "2i", 0.1122, 0.3887, 0.4], ["C", "2i", 0.1666, 0.6699, 0.0537], ["C", "2i", 0.1964, 0.5154, 0.0386], ["C", "2i", 0.2261, 0.9348, 0.7892], ["C", "2i", 0.2463, 0.4171, 0.7143], ["C", "2i", 0.2876, 0.5451, 0.5004], ["C", "2i", 0.3517, 0.5587, 0.6585], ["C", "2i", 0.3705, 0.1536, 0.2925], ["C", "2i", 0.402, 0.6877, 0.4492], ["C", "2i", 0.4271, 0.1655, 0.4473], ["H", "2i", -0.0024, 0.155, 0.6564], ["H", "2i", 0.0625, 0.3809, 0.2796], ["H", "2i", 0.1029, 0.9236, 0.8239], ["H", "2i", 0.1961, 0.2139, 0.0112], ["H", "2i", 0.2392, 0.0408, 0.2048], ["H", "2i", 0.2961, 0.8035, 0.0942], ["H", "2i", 0.2842, 0.8387, 0.831], ["H", "2i", 0.2989, 0.4302, 0.835], ["H", "2i", 0.3496, 0.5283, 0.0678], ["H", "2i", 0.3483, 0.0727, 0.8352], ["H", "2i", 0.3349, 0.0561, 0.4843], ["H", "2i", 0.354, 0.6786, 0.3288], ["O", "2i", 0.048, 0.1879, 0.9635], ["O", "2i", 0.1574, 0.9047, 0.6282], ["O", "2i", 0.4323, 0.2692, 0.0962], ["N", "2i", 0.4806, 0.286, 0.2417]], "relaxed_in": "r²SCAN+rVV10", "before_relaxation": {"source": "a measured one from the Crystallography Open Database", "space_group": "P-1", "cell": {"a": 7.884, "b": 8.48, "c": 9.887, "alpha": 95.72, "beta": 109.85, "gamma": 113.5}, "sites": [["C", "2i", 0.0105, 0.2526, 0.4532], ["C", "2i", 0.0275, 0.3471, 0.9838], ["C", "2i", 0.0807, 0.2715, 0.6087], ["C", "2i", 0.1095, 0.3852, 0.3987], ["C", "2i", 0.1649, 0.6674, 0.0521], ["C", "2i", 0.1934, 0.5169, 0.0367], ["C", "2i", 0.2312, 0.9389, 0.7912], ["C", "2i", 0.2472, 0.4217, 0.7075], ["C", "2i", 0.2859, 0.5425, 0.4991], ["C", "2i", 0.3516, 0.5594, 0.6535], ["C", "2i", 0.372, 0.1565, 0.2954], ["C", "2i", 0.3984, 0.6822, 0.4499], ["C", "2i", 0.4319, 0.1713, 0.4479], ["H", "2i", 0.0105, 0.1778, 0.6446], ["H", "2i", 0.0605, 0.3721, 0.2941], ["H", "2i", 0.1197, 0.9245, 0.82], ["H", "2i", 0.184, 0.225, 0.012], ["H", "2i", 0.2541, 0.0534, 0.2253], ["H", "2i", 0.2792, 0.7824, 0.088], ["H", "2i", 0.2812, 0.8541, 0.8233], ["H", "2i", 0.2926, 0.4336, 0.8118], ["H", "2i", 0.3265, 0.5293, 0.0622], ["H", "2i", 0.3419, 0.0611, 0.8391], ["H", "2i", 0.354, 0.0787, 0.4809], ["H", "2i", 0.3562, 0.6741, 0.3463], ["O", "2i", 0.0446, 0.193, 0.9629], ["O", "2i", 0.1592, 0.9053, 0.6318], ["O", "2i", 0.4257, 0.2673, 0.1011], ["N", "2i", 0.4784, 0.2855, 0.2469]]}}, "values": {"formation_energy_eV_per_atom": -0.157, "energy_above_hull_meV_per_atom": 260, "cohesive_energy_eV_per_atom": 5.04, "band_gap_eV": 1.93, "gap_is_direct": false, "least_direct_gap_eV": 1.97, "density_g_per_cm3": 1.47, "volume_Å3_per_atom": 8.98, "magnetic_order": "none", "covalent_groups_of_non_metals_per_formula_unit": {"C10H9NO2": 2, "C6H6O2": 1}, "dimensions_of_bonding": 0, "is_polar": false, "nearest_neighbours_Å": {"H–O": 1.0, "C–H": 1.08, "O–N": 1.31, "C–N": 1.34, "C–O": 1.35, "C–C": 1.37}, "neighbours": {"C1 and C2": "1 O at 1.35 to 1.36 Å and 2 C at 1.38 to 1.42 Å", "C3, C4, C5, C6, C8, C12 and C13": "1 H at 1.08 to 1.09 Å and 2 C at 1.37 to 1.42 Å (C–C–C 119 to 121°)", "C7": "3 H at 1.09 Å and 1 O at 1.43 Å", "C9": "3 C (2 at 1.41 and 1 at 1.42 Å)", "C10": "1 N at 1.39 Å and 2 C at 1.40 and 1.42 Å", "C11": "1 H at 1.08 Å, 1 N at 1.34 Å and 1 C at 1.39 Å (N–C–C 121°)", "H1, H2, H3, H5, H6, H7, H8, H9, H10, H11 and H12": "1 C at 1.08 to 1.09 Å", "H4": "1 O at 1.00 Å, facing 1 O at 1.58 Å (O–H···O 175°)", "O1": "1 H at 1.00 Å and 1 C at 1.36 Å", "O2": "2 C at 1.35 and 1.43 Å (118° apart)", "O3": "1 N at 1.31 Å", "N": "1 O at 1.31 Å and 2 C at 1.34 and 1.39 Å"}, "lowest_mixture_of_other_formulas": [{"formula": "C", "share_of_atoms": 0.422}, {"formula": "NH3·H2O", "space_group": "Pbca", "share_of_atoms": 0.241, "formation_energy_eV_per_atom": -0.675}, {"formula": "H2O", "space_group": "R-3", "share_of_atoms": 0.207, "formation_energy_eV_per_atom": -1.067, "structure_is_from": "the Materials Project"}, {"formula": "CH4", "space_group": "I-43m", "share_of_atoms": 0.129, "formation_energy_eV_per_atom": -0.258, "structure_is_from": "the Materials Project"}], "energy_above_that_mixture_meV_per_atom": 260}, "measured": ["Measured at 150 K: a = 7.884 Å, b = 8.480 Å, c = 9.887 Å, α = 95.72°, β = 109.85° and γ = 113.50° (Moreno-Fuquen et al., Acta Crystallographica E, 2007; COD 2213764). The relaxed volume is 5.0% smaller. In the measured cell, the relaxed fractional coordinates put every atom but H within 0.09 Å of its measured place, and every H within 0.25 Å. A measured place of H is often rough, above all where it was found with X-rays, which hardly see H and put it too near the atom that it is bonded to."], "notes_on_the_results": {"notes": ["DFT reaches this structure both by itself and after a learned potential has taken the relaxation's first steps. No distortion of lower symmetry was looked for, except any that an order of spins or orbitals brings, so the crystal may be unstable against one.", "Its volume ends 5% smaller than in the measured structure from which it began. The calculation leaves out thermal and zero-point expansion.", "The strongest bonds, judged by their lengths, form separate C₁₀H₉O₂N and C₆H₆O₂ groups, and the shortest contact between those is H–O at 1.58 Å. Between atoms other than H it is O–O at 2.58 Å.", "No moments survive from a start with parallel spins.", "The band gap is indirect, from a point near k = (−0.23, 0.49, 0.39) to the zone-boundary point k = (0.5, 0, −0.5). The least direct gap lies at the zone-boundary point k = (0.5, 0, −0.5). Here k is in the reciprocal axes of the conventional cell.", "In our tests on crystals of molecules, so narrow a gap in r²SCAN+rVV10 was typically 25 to 40% narrower than HSE06's, which may itself be too narrow."]}, "run_times": {"relaxation_and_ground_state": ["The learned potential PET-MAD, first guess at the structure, which DFT may not use (58 atoms): 61 s on 4 vCPUs (AMD EPYC).", "r²SCAN+rVV10 single point, 2 runs (58 atoms, 3×3×3 k-mesh, spin-polarised): 9 to 15 s each on 16 vCPUs.", "r²SCAN+rVV10 relaxation, 5 runs (58 atoms): from 12 s (3×3×3 k-mesh, 2 steps) to 26 s (3×3×3 k-mesh, 16 steps) on 16 vCPUs (AMD EPYC), summing to 93 s.", "r²SCAN+rVV10 single point with band energies, 2 runs (58 atoms, 3×3×3 k-mesh): 11 s (bands at 30 k-points) and 21 s (bands at 90 k-points) on 16 vCPUs (AMD EPYC).", "Together these used 44 vCPU-minutes."]}}